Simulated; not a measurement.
{"material": "amorphous Ge₁₉Te₇₃Se₈", "nominal_atomic_percent": {"Ge": 19.0, "Se": 8.0, "Te": 73.0}, "how_its_cells_were_made": "A learned potential (a NEP) cooled 6 melts of about 100 atoms (starting temperature 1200 K) at 0.7 K/ps, under 0.3 GPa, and another, PET-MAD, annealed them. VASP, in r²SCAN+rVV10 without spin, then relaxed each glass's atoms and volume at 0 K. The melts were cooled under a load, which was chosen to bring six trial glasses near their measured densities. So fast a quench leaves more disorder than a real glass has, and the composition may really crystallise or unmix.", "cell": "Number 3 of 5. One cell's values scatter about the glass's.", "atoms_in_the_cell": {"Ge": 19, "Se": 8, "Te": 73}, "structure": {"method": "A learned potential's quench, last relaxed in r²SCAN+rVV10 by our DFT code.", "cubic_cell_side_angstrom": 15.213, "positions_angstrom": {"Ge": [[7.23, 7.48, 4.55], [2.65, 3.36, 13.0], [8.71, 7.07, 0.95], [7.27, 7.86, 11.93], [8.42, 9.65, 3.91], [1.27, 12.81, 5.55], [11.47, 4.59, 2.27], [14.96, 2.54, 2.32], [10.96, 6.73, 4.98], [9.72, 5.3, 13.17], [14.49, 8.51, 12.63], [10.51, 15.05, 7.75], [11.15, 8.4, 12.29], [13.12, 3.85, 5.59], [8.36, 11.95, 0.38], [6.86, 9.43, 7.36], [14.02, 14.13, 8.79], [14.25, 11.02, 10.6], [1.85, 13.22, 11.01]], "Se": [[12.15, 6.79, 2.92], [11.14, 6.85, 14.28], [1.37, 9.69, 12.82], [7.13, 10.92, 5.55], [9.28, 4.62, 1.42], [12.39, 5.85, 6.7], [14.62, 13.31, 11.42], [1.15, 13.65, 7.78]], "Te": [[11.48, 0.25, 1.12], [11.0, 11.45, 9.44], [2.35, 0.21, 14.87], [4.84, 8.73, 11.59], [12.83, 10.1, 13.81], [14.22, 11.93, 4.53], [6.09, 6.84, 2.28], [5.28, 7.59, 6.33], [14.71, 6.24, 13.91], [2.19, 2.73, 1.48], [4.9, 12.74, 2.16], [6.68, 9.99, 15.03], [7.43, 6.2, 9.86], [5.9, 3.45, 1.02], [6.03, 1.65, 12.95], [13.14, 3.46, 0.59], [14.48, 0.15, 3.19], [11.45, 2.2, 10.22], [5.0, 14.96, 11.17], [9.84, 2.36, 7.94], [5.22, 9.8, 2.23], [1.25, 2.12, 10.98], [0.09, 4.34, 4.19], [9.74, 2.81, 13.91], [14.86, 0.19, 14.74], [7.29, 6.11, 13.94], [6.95, 1.19, 4.14], [8.46, 13.79, 13.69], [0.32, 5.14, 7.78], [3.62, 6.53, 14.87], [2.6, 2.1, 5.88], [2.11, 14.79, 3.93], [11.21, 2.8, 4.19], [5.22, 12.73, 12.76], [8.81, 9.87, 12.37], [5.88, 3.75, 3.81], [13.86, 7.86, 10.16], [11.16, 14.17, 10.15], [8.69, 5.38, 5.13], [1.81, 10.48, 10.41], [4.91, 3.9, 11.59], [4.72, 13.79, 4.9], [13.97, 2.2, 7.4], [2.59, 12.7, 13.71], [3.14, 4.37, 7.57], [4.25, 6.6, 9.9], [0.21, 7.73, 5.04], [1.93, 6.04, 12.58], [1.74, 8.57, 2.91], [2.04, 5.72, 1.72], [11.19, 14.15, 13.99], [6.13, 10.9, 9.42], [8.95, 13.43, 6.46], [7.1, 0.92, 1.39], [12.7, 15.14, 6.28], [8.86, 1.91, 11.48], [9.15, 8.2, 7.91], [10.9, 13.21, 2.87], [10.77, 11.14, 1.1], [14.89, 9.39, 1.08], [6.08, 4.26, 7.05], [10.6, 9.26, 5.68], [14.26, 2.02, 12.6], [13.43, 11.54, 8.03], [14.97, 12.07, 1.86], [6.64, 1.57, 7.83], [3.19, 11.0, 5.7], [7.66, 13.12, 2.64], [1.48, 9.26, 7.02], [10.17, 5.87, 10.68], [7.11, 13.55, 8.55], [4.1, 0.31, 7.4], [14.71, 5.17, 10.42]]}}, "density": {"method": "The volume that VASP's r²SCAN+rVV10 gave after the learned potential's quench.", "known_error": "It was about 4% under the measured density in 32 chalcogenide glasses and films.", "g_per_cm3": 5.34}, "thermal_conductivity": {"method": "Calculated by the harmonic theory of Allen and Feldman, in r²SCAN+rVV10 without spin, by our plane-wave PAW DFT code. That relaxed the cell's atoms again at its volume, to 0.003 eV/Å, and found its force constants by perturbation theory, at 300 eV and Γ. They were interpolated to 4×4×4 wavevectors. The long-ranged forces of the Born charges are left out in this cell, where the filled and empty levels at that k-point, which may be a defect's, lie within 0.5 eV, and the levels there are smeared by 0.05 eV. A mode's diffusivity sums its couplings to the others by the heat flux, and we gave that sum's delta function a Gaussian's standard deviation of 0.27 meV, which is four spacings of the lower half of the modes. The modes have Bose–Einstein statistics, and the structure is frozen at every temperature. Anharmonicity, the long free paths of sound waves, any electrons' heat and a film's interfaces are left out.", "known_error": "It usually reads low, and it failed its check on changes. For about 35 chalcogenide glasses and films at room temperature, it gave a median of about 0.75 of the measured value, and 0.6 to 1.15 for eight in ten. Most bulk selenides read about 0.7, as did Ge₂Sb₂Te₅, the best-measured film, while one laboratory's films and two Te-rich glasses mostly read high. It followed the changes among bulk Ge–Ga–Se glasses, but among like tellurides it did worse than assuming none. Other temperatures are unchecked, and many such glasses soften or crystallise below 600 K.", "cautions": ["Some of these results are doubtful; see the notes after them."], "at_300_k_w_per_m_k": 0.126, "along_x_y_and_z_at_300_k_w_per_m_k": [0.118, 0.143, 0.115], "by_temperature_w_per_m_k": {"100 K": 0.12, "150 K": 0.123, "200 K": 0.125, "250 K": 0.125, "300 K": 0.126, "400 K": 0.126, "500 K": 0.126, "600 K": 0.126}, "notes_on_the_results": {"cautions": ["In this cell, some interpolated modes away from Γ are imaginary, and are left out."]}}, "notes_on_the_results": {"remarks": ["One melt gave no relaxation. The relaxation stalled."]}, "run_times": ["r²SCAN+rVV10 relaxation, perturbation theory and Allen–Feldman sums in our DFT code (100 atoms): 3,632 s on 16 vCPUs (AMD EPYC)."]}